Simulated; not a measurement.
{"formula": "Ti3Pd4Al", "space_group": "Pmma", "property": "orbital make-up of the electronic states", "method": {"name": "r²SCAN, with Löwdin's projections of the states", "program": "our DFT code", "known_error": "In our tests on 61 crystals, our DFT code and VASP agreed within 0.05 eV on a centre and 1 point on a share nine times in ten, but another choice of orbitals often changes a share by 10 to 60% of itself, and typically moves a centre by 0.1 eV, or by 0.3 for an early metal's d and 0.7 for a metal's p."}, "notes": ["Our DFT code projects the states on free atoms' orbitals, made orthogonal by Löwdin's method, and our own script averages over energy, so counts and shares are approximate.", "A shell's centre is the mean energy of the middle 80% of its filled states, over all its element's atoms, and its marks are the means around their 10% and 90% points. Its count includes its share of the bonds, so a formally empty shell has one too.", "Energies are from the Fermi level, and states are counted down to −12 eV, or −17 for Ti 3d and Al 3p. A shell may have gaps between its marks, so its centre is a mean and needn't be a level. Weight in a distant band can pull a mark far out, and the centre too.", "Densities of states are of both spins, and are converged to about 5%, except beside narrow peaks and in dips. Those at the Fermi level are averaged over about 0.1 eV, so beside a steep edge they take in its tail.", "The rest of the states lies in shells that aren't named, such as most elements' outer s, or in no orbital, as between the atoms. Most metals' empty p shells aren't projected on, so their neighbours' counts and shares take in part of that weight.", "The remaining notes are on the crystal's structure and ground state.", "r²SCAN can give a metal moments that are too large, or that the real one lacks, and can choose the wrong order."], "caution": "The crystal's structure or ground state is in some doubt; see the notes after the results.", "values": {"filled_shells": {"Ti 3d": {"electrons_per_atom": 2.8, "centre_eV": -2.03, "lower_mark_eV": -5.0, "upper_mark_eV": -0.2}, "Pd 4d": {"electrons_per_atom": 9.2, "centre_eV": -4.01, "lower_mark_eV": -5.3, "upper_mark_eV": -2.4}, "Al 3p": {"electrons_per_atom": 2.5, "centre_eV": -3.45, "lower_mark_eV": -5.9, "upper_mark_eV": -0.7}}, "states_at_the_fermi_level_per_eV_per_atom": 0.77, "mean_states_per_eV_per_atom_in_ranges_from_the_fermi_level": {"−1.5 to 0 eV": 0.63, "−0.3 to 0 eV": 0.68, "0 to 0.3 eV": 0.81, "0 to 1.5 eV": 1.04}, "shares_at_the_fermi_level_percent": {"Ti 3d": 65, "Pd 4d": 18, "Al 3p": 5, "the rest": 12}, "states_at_the_fermi_level_per_eV_per_atom_of_its_element": {"Ti 3d": 1.33, "Pd 4d": 0.27, "Al 3p": 0.32}}, "structure": {"cell": {"a": 9.107, "b": 5.675, "c": 4.719}, "sites": [["Ti", "2a", 0, 0, 0], ["Ti", "2e", 0.25, 0, 0.3992], ["Ti", "2f", 0.25, 0.5, 0.3988], ["Pd", "4h", 0, 0.2524, 0.5], ["Pd", "4k", 0.25, 0.2522, 0.8863], ["Al", "2b", 0, 0.5, 0]], "relaxed_in": "r²SCAN", "starting_structure": "a calculated one from the Alexandria database"}, "ground_state": {"method": "r²SCAN", "program": "our DFT code", "energy_above_hull_meV_per_atom": 42, "magnetic_order": "antiferromagnetic", "kind_of_order_is_decided_in_this_method": false}, "notes_on_the_results": {"notes": ["Within 1.5 eV of the Fermi level the density of states, per eV and atom and averaged over about 0.1 eV, is highest (1.35) at +0.65 eV. Within 1.5 eV of the Fermi level it is lowest (0.46) at −1.15 eV.", "The remaining notes are on the crystal's structure and ground state.", "The magnetic order is undecided, since the lowest states are too close to rank with confidence."]}, "run_times": {"this_property": ["Our DFT code, r²SCAN single point with density of states (32 atoms, 100 k-points, 648-point k-mesh for the density of states, spin-polarised): 6.4 min on 16 vCPUs (Intel Xeon)."]}}